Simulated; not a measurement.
{"formula": "RbTeF5", "space_group": "Pnma", "property": "Bader charges", "method": {"name": "r²SCAN, with Bader's analysis of the density", "program": "our DFT code", "known_error": "In our tests on over 100 crystals, our DFT code's and VASP's mean charges of an element differed by 0.01 e in the median, and by about 0.3 e at most, in perchlorates, where our DFT code's match a calculation with all the electrons."}, "notes": ["A Bader charge is not an oxidation state: in a salt it's usually smaller, and in an alloy it also counts how the atoms share the space.", "Our own script averages the atoms' charges, and gives any maximum of the density on a bond between two like atoms of a non-metal or metalloid to those atoms.", "The values leave out spin–orbit coupling.", "The remaining notes are on the crystal's structure and ground state.", "The gap of a halide in r²SCAN is typically 25 to 35% too narrow, by our tests."], "values": {"mean_charges_e": {"Rb": 0.93, "Te": 2.77, "F": -0.74}, "mean_basin_volumes_Å3": {"Rb": 25.5, "Te": 16.1, "F": 16.0}}, "structure": {"cell": {"a": 13.887, "b": 6.28, "c": 11.398}, "sites": [["Rb", "4c", 0.095, 0.25, 0.008], ["Rb", "4c", 0.4023, 0.25, 0.8399], ["Te", "4c", 0.2422, 0.25, 0.5357], ["Te", "4c", 0.4215, 0.25, 0.215], ["F", "4c", 0.0533, 0.25, 0.3295], ["F", "4c", 0.379, 0.25, 0.5128], ["F", "8d", 0.0249, 0.5226, 0.8191], ["F", "8d", 0.0805, 0.535, 0.5882], ["F", "8d", 0.2172, 0.5338, 0.1524], ["F", "8d", 0.2433, 0.5228, 0.9148]], "relaxed_in": "r²SCAN", "starting_structure": "a measured one from the Crystallography Open Database"}, "ground_state": {"method": "r²SCAN", "program": "our DFT code", "energy_above_hull_meV_per_atom": 0, "magnetic_order": "none"}, "notes_on_the_results": {"notes": ["The basins leave out 2% of the cell, where the density is under 0.001 electrons per bohr³."]}, "run_times": {"this_property": ["Our DFT code, r²SCAN single point with Bader charges (56 atoms, 54 k-points): 51 s on 16 vCPUs (AMD EPYC)."]}}